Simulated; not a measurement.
{"formula": "SnO2", "space_group": "P4_2/mnm", "property": "point defect", "of": {"defect": "F on O's site"}, "method": {"name": "HSE06 supercell at one k-point, with the atoms held where r²SCAN left them after a search in PBEsol, and corrected for its size", "program": "VASP 6.6.1, with our DFT code for the band gap and the permittivities, and pydefect 0.10.1 for the correction", "known_error": "Twenty donors' levels were 0.13 eV from measured ones on average, but the eight deeper than 0.1 eV were 0.3 off and the worst 1.2."}, "notes": ["Charges from +1 to −1 were calculated, in a supercell of 72 atoms whose images lie 9.5 Å apart. There, at one mean-value k-point, away from Γ, VASP relaxed eight defect structures with PBEsol, and then, with r²SCAN, the best at each charge that the defect held. A relaxation stops, often at its first step in the second functional, once it is predicted to gain under 4 meV more in the first or 8 meV in the second, and that gain is counted. One that runs out of steps may have up to 50 meV left. The size correction (after Kumagai and Oba) uses a static permittivity of 9.6 to 11.9 by axis.", "Only the nearest neighbours are listed, so longer bonds may be left out.", "The remaining notes are on the crystal's structure and ground state.", "The gap of an oxide of Zn, Cd, In or tetravalent Sn in r²SCAN is often half the real one."], "caution": "Some of these results are doubtful; see the notes after them.", "values": {"host_band_gap_eV": 2.84, "stable_charges": [1, 0], "further_charges_may_be_stable": true, "transition_levels": [{"charges": "+1/0", "above_valence_band_eV": 2.82, "below_conduction_band_eV": 0.03, "kind": "shallow donor"}]}, "structure": {"cell": {"a": 4.76, "c": 3.201}, "sites": [["Sn", "2a", 0, 0, 0], ["O", "4f", 0.3059, 0.3059, 0]], "relaxed_in": "r²SCAN", "starting_structure": "a calculated one from the Materials Project"}, "ground_state": {"method": "r²SCAN", "program": "our DFT code", "energy_above_hull_meV_per_atom": 0, "magnetic_order": "none"}, "notes_on_the_results": {"notes": ["VASP then ran HSE06 on two of the defect's structures and on the perfect cell, with the atoms held. Those are the states that were stable in r²SCAN or might become so, and the hybrid hasn't tested any other charge. The valence-band top is the perfect cell's highest level, moved by r²SCAN's step from its k-point to the true top, and the gap of 2.8 eV is HSE06's by our DFT code. These values leave out spin–orbit coupling, which hardly changes the ground state's gap.", "As the Fermi level rises through the gap, the defect's charge goes from +1 to 0. (+1/0) is shallow: no deeper state of its electron was found, and a hydrogen-like model with a calculated band mass of 0.22 free-electron masses binds it by roughly 0.025 eV. No negative state was found to be stable in the gap.", "Counting from the valence-band top, the study from r²SCAN's energies, in the same gap, has (+1/0) shallow, about 0.025 eV from the conduction-band bottom by a hydrogen-like model.", "At a charge of +1, it has 3 Sn at 2.19 Å and 1 O at 2.59 Å, where O had 3 Sn at 2.06 Å and 1 O at 2.61 Å.", "In HSE06 some of the charge is in a band at a charge of 0, so that state is left out.", "At a charge of −1 the extra electrons spread widely from each of the search's usual starting structures that settled in PBEsol, whose conduction band lies too low. So four distorted starting structures were relaxed again at a k-point where that band lies 1.65 eV higher. None gave a settled structure with those electrons localised in the gap. A DX centre isn't ruled out.", "These further numbers aren't settled. A state at a charge of 0 isn't counted, since some of the charge is in a band. If it is counted, then by HSE06's own states, at +1 and 0, (+1/0) lies 0.63 eV inside the conduction band. The energy of so spread an electron depends on the cell. At its one k-point, the perfect crystal's lowest empty level lies 1.02 eV above the conduction-band bottom, and the electron gains up to 0.15 eV by exchange with itself.", "A shallow level's depth isn't the hybrid's own, since the model takes its mass and permittivity from the study in r²SCAN. HSE06 often makes so wide a gap too narrow, by a few tenths of an eV or, in the widest, by over 2 eV, so levels may lie further from one edge or both than is given, and one just inside the true gap may be missed.", "The remaining notes are on the crystal's structure and ground state.", "The crystal's relaxation began in space group Pnnm with 6 atoms in the primitive cell, and ended within 0.03 Å of the higher symmetry of space group P4_2/mnm."]}, "run_times": {"this_property": ["Our DFT code, r²SCAN single point (6 atoms, 175 k-points): 5 s on 4 vCPUs (AMD EPYC).", "Our DFT code, HSE06 single point (6 atoms, 175 k-points): 10 s on 16 vCPUs (AMD EPYC).", "Our DFT code, r²SCAN single point with band energies (6 atoms, 250 k-points, bands at 4 k-points): 5 s on 4 vCPUs (AMD EPYC).", "Our DFT code, r²SCAN DFPT Γ-point phonons, permittivity and Born charges with their ground state (6 atoms, 192 k-points, further k-points of its own for the field's response): 42 s on 4 vCPUs (AMD EPYC).", "pydefect, finite-size charge corrections, 8 runs: 2 to 3 s each on 4 vCPUs (AMD EPYC), summing to 19 s.", "Its runs, timed or not, include those on the perfect crystal, and the semilocal search for the defect's structures."]}}